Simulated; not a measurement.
{"formula": "BaSrMgRh", "space_group": "R3m", "property": "magnetic ground state among collinear orders", "method": {"name": "r²SCAN+rVV10", "program": "dft", "known_error": "On metals with no moment on V to Ni or in an f shell in our tests, it told rightly whether a magnet has a net moment or is an antiferromagnet in 4 of 7, gave moments to 7 of 18 that have no magnetic order, and made weak magnets' moments several times too large. Its competing phases and elements may have used any of our builds. Put on one zero, their energies agreed within 0.13 meV per atom in nine of ten, but about one magnetic run in fifty ended in another state."}, "notes": ["The moments are spins alone, and a site's is that within a sphere whose radius is about 0.4 of its atom's shortest bond."], "caution": "Some of these results are doubtful; see the notes after them.", "structure": {"cell": {"a": 4.525, "c": 24.581}, "sites": [["Ba", "3a", 0, 0, 0], ["Sr", "3a", 0, 0, 0.1726], ["Mg", "3a", 0, 0, 0.7571], ["Rh", "3a", 0, 0, 0.4209]], "relaxed_in": "r²SCAN+rVV10", "starting_structure": "a calculated one from the Alexandria database"}, "values": {"magnetic_order": "ferromagnetic", "kind_of_order_is_decided_in_this_method": false, "net_moment_μB_per_formula_unit": 0.55, "magnetisation_T": 0.044, "site_moments_μB": {"Ba": 0.04, "Sr": 0.03, "Rh": 0.05}, "spin_polarisation_at_fermi_level_percent": -15, "list_of_orders": [{"order": "parallel spins", "energy_meV_per_magnetic_atom": 0}, {"order": "no moments", "energy_meV_per_magnetic_atom": 12.2}]}, "ground_state": {"method": "r²SCAN+rVV10", "program": "dft", "energy_above_hull_meV_per_atom": 83}, "notes_on_the_results": {"notes": ["By their coarse meshes of k-points, the list's energies can be several meV off.", "The polarisation is averaged over about 0.1 eV, and is negative since it favours the minority spin.", "The magnetic order is undecided, since no order with opposed spins was tried. The values are for parallel spins. DFT often gives a metal weak moments that the real one lacks, so this one's may not be real.", "This is the lowest state found from two collinear starts. The list's distances and energies, per Rh, are from rougher runs with fewer k-points, on the structure relaxed from parallel spins. With the two compared states relaxed and with the full k-points, the best other state lies 14.7 meV per Rh higher. Most of the moment lies outside the spheres of the atoms that count as magnetic, so these energies aren't couplings between those atoms' spins."]}}